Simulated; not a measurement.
{"formula": "Na2CaPbCl6", "space_group": "R3", "property": "band gap", "method": {"name": "HSE06, without phonons or spin–orbit coupling, but for the values that name the coupling", "program": "dft", "known_error": "In our tests on ten halides of Tl or Pb, HSE06 without spin–orbit coupling missed the measured gap by 0.3 eV on average, either way."}, "notes": ["The change that spin–orbit coupling makes to the gap is from HSE06 made self-consistent with it.", "In our tests on five halides of Tl or Pb, HSE06's gap with the coupling was 0.4 to 1.0 eV narrower than the measured one.", "Coordinates of k are in the reciprocal axes of the conventional cell."], "values": {"band_gap_eV": 5.34, "gap_type": "direct", "valence_top_at": "zone-boundary point k = (0, 0, 1.5)", "conduction_bottom_at": "zone-boundary point k = (0, 0, 1.5)", "least_direct_gap_eV": 5.34, "band_gap_with_spin_orbit_eV": 4.62, "least_direct_gap_with_spin_orbit_eV": 4.62}, "structure": {"cell": {"a": 7.03, "c": 18.777}, "sites": [["Na", "3a", 0, 0, 0], ["Na", "3a", 0, 0, 0.4954], ["Ca", "3a", 0, 0, 0.6953], ["Pb", "3a", 0, 0, 0.2001], ["Cl", "9b", 0.0195, 0.3053, 0.5986], ["Cl", "9b", 0.0245, 0.6704, 0.7631]], "relaxed_in": "r²SCAN+rVV10", "starting_structure": "a calculated one from the Alexandria database"}, "ground_state": {"method": "r²SCAN+rVV10", "program": "dft", "energy_above_hull_meV_per_atom": 32, "band_gap_eV": 4.73, "band_gap_with_spin_orbit_eV": 4.01, "magnetic_order": "none"}, "run_times": {"this_property": ["HSE06 single point with band energies, 2 runs (10 atoms): 12 s (25 k-points, bands at 4 k-points) and 14 s (16 k-points, bands at 2 k-points) on 16 vCPUs.", "HSE06+SOC single point with band energies (10 atoms, 16 k-points, bands at 2 k-points): 2.8 min on 16 vCPUs (Intel Xeon).", "Together these used 51 vCPU-minutes."]}}